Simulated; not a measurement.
{"step": "RhCl(PF3)* → RhCl* + PF3*", "covered_by": "CO*, 4 in the cell, or 4.0 a nm²", "face": "Rh(111)", "about": "Part of a network of reactions for the thermal atomic layer deposition of Rh on itself. The slab was cut from the crystal at rev-vdW-DF2's lattice (a = 3.811 Å), and is 6.6 Å thick, with its lowest 50% of atoms held. In rev-vdW-DF2's tests of this slab with Cl, CO and an adatom, a finer k-mesh than the energies' moved an energy of adsorption by up to 0.01 eV (0.6%), a wider cell (where the site was the same) by 0.04 eV (2.1%), and more held layers by 0.06 eV (3.0%), where the percentages are of those energies' mean size. The clean slab has no moment in rev-vdW-DF2, but r²SCAN+rVV10 has a magnetic state that is 3 meV an atom lower, which isn't used.", "method": "Plane-wave PAW DFT in our DFT code. rev-vdW-DF2 made the structures and vibrations, from starts that learned potentials proposed, and r²SCAN+rVV10, optB88-vdW and RPBE are single points on those structures. optB88-vdW is close kin to rev-vdW-DF2, so their agreement shows little. RPBE has no dispersion, so it binds large fragments too weakly, to the slab and to each other. A star marks what is adsorbed. Energies are electronic, with no zero-point energy unless they say so. PET-MAD ran with D3 dispersion. The slab is Rh64, with its lowest 32 atoms held, in a cell of 1.01 nm² by 22.5 Å, with a dipole correction. Its k-mesh is 2×2 shifted for structures and 3×3 shifted for energies, which are extrapolated from a Gaussian smearing of 0.2 eV. Each energy had a search for lower electronic states. rev-vdW-DF2's also tested for a magnet, and the other methods have spin only where it found one. In a bond or a structure the slab's atoms are marked (s) and the layer's (l), and z is from the slab's highest atom under the layer alone. Atoms count as bonded within 1.22 times the sum of their covalent radii plus 0.1 Å, and hollows of different stacking aren't told apart. Wavenumbers are with the slab held still, so by the reduced mass the stretch of a bond to one of its atoms is too low, by up to about half where that atom is much the lighter. The layer is held still too, so the stretch of a heavy atom's bond to one of its light atoms can be several times too low. The layer's copies are spectators, and whatever the equation names is added to them. Every structure has that same count, which stay whole on the slab but are arranged anew, and its energy is taken against the layer alone, as its own search arranged it, which needn't be the lowest way. What is added can squeeze the spectators into the rest of a small cell, which can cost more than on a wide face at this coverage. Only a metal atom that is added, bare or in a complex, may bond to spectators, and not if one of its ligands is their like. Any other bond to one counts as another species, and so as another step. Whether such a layer would form, or last at a process's temperature, isn't tested here. Each reactant and product is at its lowest found, in a cell of its own with the whole layer.", "the_layer_alone_in_rev-vdW-DF2": {"copies_by_their_bonds": {"C to 3 Rh": 4}}, "search": "The learned potential PET-MAD began 18 scans and 40 guesses with the bonds half made, tried tops in 80 further arrangements of the spectators, and refined the lowest. DFT tried 3 of its lowest paths, and a lower one may exist. Moves between sites, of the spectators too, are taken to be faster than the step.", "known_errors": ["Against 15 barriers of small molecules on Ru, Rh, Ir and NiAl, derived from measurements (three are those of functionals that match molecular beams, one of them RPBE), the mean absolute error was 0.41 eV (46% of the mean size) in rev-vdW-DF2, 0.50 (55%) in r²SCAN+rVV10, 0.35 (39%) in optB88-vdW and 0.16 (18%) in RPBE. On average rev-vdW-DF2 put the 7 from the gas 0.56 eV (77%) too low, the 5 splittings on the surface 0.29 eV (31%) too low and the 3 recombinations 0.28 eV (22%) too high. In rev-vdW-DF2, 29 differences between them of over 0.2 eV (0.87 on average) were 58% off, and 86% had the right sign. So rev-vdW-DF2 missed our pass mark (0.2 eV and 25%, with differences under 50% off and 85% right in sign). RPBE met it. Trends between faces are barely tested. No measured case had a halogen, a precursor or a large ligand, or was on Mo or a silicide.", "In all 26 whole reactions that were checked against tabulated enthalpies (of metal halides, carbonyls and RuO₄), all four methods put the way from the gaseous precursor to the film too far uphill, by a mean 1.6 to 1.9 eV a molecule (47% to 57% of the mean size). Their spread doesn't show this error, and how it's shared among the steps is unknown.", "That check is of clean faces. Among spectators only two values were checked, water's binding among O on Ru and CO's barrier to burning among O on Rh (with 0.44 of a layer, against the measured 0.5), and the mean absolute error was 0.18 eV (20% of the mean size) in rev-vdW-DF2, 0.33 (37%) in r²SCAN+rVV10, 0.18 (21%) in optB88-vdW and 0.27 (30%) in RPBE. These are too few for a pass.", "A lower arrangement may exist. A fragment that is no step's reactant has seldom had such a start.", "Of 161 random states and tops on covered faces, a search twice as long from another seed found one lower by over 0.1 eV for 29 (18%), by 1.12 eV at most, and only a higher one for 25. It found one for 1 of the 2 that had none.", "In 14 random cases with no spin in the narrower cells, VASP's r²SCAN+rVV10 gave the saddles' heights over their two ends within 0.008 eV of this program's on average (1.0% of their mean size), and 0.04 eV at worst."], "outcome": "The top is a saddle that was converged on DFT's forces, with a negative curvature along its mode. DFT relaxations from its two sides gave the structures before and after it. Those could stop at 0.05 eV/Å, so either may be a shelf and no true minimum.", "top_above_the_reactants_eV": {"covered": {"rev-vdW-DF2": 0.49, "r²SCAN+rVV10": 0.52, "optB88-vdW": 0.55, "RPBE": 0.73, "range": "0.24 eV, 42% of their mean size (0.06 eV without RPBE)"}, "clean": {"rev-vdW-DF2": 0.46, "r²SCAN+rVV10": 0.5, "optB88-vdW": 0.46, "RPBE": 0.53}}, "top_above_the_products_eV": {"covered": {"rev-vdW-DF2": 0.56, "r²SCAN+rVV10": 0.59, "optB88-vdW": 0.59, "RPBE": 0.81, "range": "0.25 eV, 39% of their mean size (0.03 eV without RPBE)"}, "clean": {"rev-vdW-DF2": 0.23, "r²SCAN+rVV10": 0.21, "optB88-vdW": 0.26, "RPBE": 0.36}}, "reaction_energy_eV": {"covered": {"rev-vdW-DF2": -0.06, "r²SCAN+rVV10": -0.07, "optB88-vdW": -0.05, "RPBE": -0.09, "range": "0.04 eV, of values near zero (0.02 eV without RPBE)", "signs": "agree"}, "clean": {"rev-vdW-DF2": 0.23, "r²SCAN+rVV10": 0.29, "optB88-vdW": 0.2, "RPBE": 0.17}}, "rise_of_the_top_from_the_clean_face_eV": {"rev-vdW-DF2": 0.23, "r²SCAN+rVV10": 0.18, "optB88-vdW": 0.19, "RPBE": 0.62, "range": "0.44 eV, 144% of their mean size (0.05 eV without RPBE)", "signs": "agree"}, "rates": {"about": "By transition-state theory, at kT/h over the highest in free energy of the top and the two sides, with no tunnelling, diffusion or count of equivalent paths. Where two fragments meet, a constant is per site, and is to be multiplied by both coverages. The adsorbate's atoms vibrate harmonically on a rigid slab, with imaginary modes and those under 50 cm⁻¹ raised to that, which understates the entropy of what is loosely bound. They leave out the layer's own vibrations and the entropy of its arrangements.", "°C": [200, 300, 400], "forward": {"rev-vdW-DF2_zero_point_change_to_the_top_eV": -0.01, "rev-vdW-DF2_prefactor_over_the_top_at_300_°C_per_s": "1.9e+12", "log10_rate_constant_per_s": {"rev-vdW-DF2": [7.1, 8.0, 8.7], "r²SCAN+rVV10": [6.8, 7.8, 8.5], "optB88-vdW": [6.6, 7.6, 8.3], "RPBE": [4.6, 6.0, 6.9], "range": [2.5, 2.0, 1.8], "range_without_RPBE": [0.5, 0.4, 0.4]}}, "backward": {"rev-vdW-DF2_zero_point_change_to_the_top_eV": -0.02, "rev-vdW-DF2_prefactor_over_the_top_at_300_°C_per_s": "1.0e+12", "log10_rate_constant_per_s": {"rev-vdW-DF2": [6.3, 7.3, 8.0], "r²SCAN+rVV10": [5.9, 7.0, 7.7], "optB88-vdW": [5.9, 7.0, 7.7], "RPBE": [3.5, 5.0, 6.1], "range": [2.8, 2.3, 1.9], "range_without_RPBE": [0.4, 0.3, 0.3]}}}, "in_rev-vdW-DF2": {"apart": {"RhCl(PF3)*": "Rh to 3 Rh; Cl to 1 Rh; P to 1 Rh", "RhCl*": "Rh to 3 Rh; Cl to 1 Rh; Rh to a spectator's O", "PF3*": "P to 1 Rh"}, "along_the_path": {"before": {"eV_against_the_top_on_the_structures_mesh": -0.4, "parting_Rh1–P4_Å": 2.38, "bonded": "Rh to 3 Rh; Cl to 1 Rh; P to 1 Rh"}, "top": {"eV_against_the_top_on_the_structures_mesh": 0.0, "parting_Rh1–P4_Å": 3.14, "bonded": "Rh to 3 Rh; Cl to 1 Rh; P to 3 Rh"}, "after": {"eV_against_the_top_on_the_structures_mesh": -0.02, "parting_Rh1–P4_Å": 3.29, "bonded": "Rh to 3 Rh; Cl to 1 Rh; P to 3 Rh"}}, "at_the_top": {"bonds_to_the_slab_Å": {"Rh1–Rh(s)": [2.45, 2.45, 2.7], "Cl2–Rh(s)": [2.41], "P4–Rh(s)": [2.25, 2.64, 2.75]}, "own_bonds_Å": {"Rh1–Cl2": 2.28, "F3–P4": 1.6, "P4–F5": 1.6, "P4–F6": 1.59}, "bader_charge_e": -0.06, "bader_charges_e": {"Rh1": 0.3, "Cl2": -0.31, "F3": -0.79, "P4": 2.32, "F5": -0.79, "F6": -0.78}, "work_function_eV": {"the_layer_alone": 6.57, "with_it": 6.38}, "wavenumbers_cm-1": "42i 44 80 95 110 117 135 174 177 190 196 294 313 360 480 730 759 786", "to_the_nearest_spectators_Å": ["P4–C(l) 3.36", "P4–C(l) 3.46", "Cl2–C(l) 3.70"], "structure_Å": "Rh1 0.00 0.00 1.88; Cl2 -1.92 1.12 2.39; F3 1.62 -2.22 2.95; P4 2.75 -1.50 2.06; F5 2.86 -0.16 2.92; F6 3.94 -2.25 2.80; Rh(s) -1.01 -1.07 -0.09; Rh(s) 1.76 -1.02 0.09; Rh(s) 0.41 1.40 -0.09; Rh(s) -2.27 1.31 0.01; Rh(s) 3.08 -3.34 0.05; Rh(s) 4.42 -1.00 0.08; C(l) 5.79 -0.24 1.43; C(l) 3.09 -4.89 1.42; C(l) -5.04 2.90 1.52"}}, "run_times": ["a search for a fragment's layers with the learned potential PET-MAD (104 atoms): 1,546 s on 16 vCPUs (AMD EPYC).", "anneals by molecular dynamics, and relaxations with a learned potential, and not DFT (72 atoms): 79 s on one shared H100.", "relaxations with a learned potential, and not DFT (72 atoms): 1 s on one shared H100.", "rev-vdW-DF2 relaxation of a slab in our DFT code, 4 runs (72 atoms): 45 to 141 s each on 16 vCPUs (AMD EPYC).", "rev-vdW-DF2 single point on a slab in our DFT code, with a search for lower electronic states, 4 runs (72 to 78 atoms): 38 to 457 s each on 16 vCPUs (AMD EPYC, Intel Xeon).", "a search for a fragment's poses with the learned potential PET-MAD (70 atoms): 612 s on 16 vCPUs (AMD EPYC).", "a search for a step's saddles with the learned potential PET-MAD, 2 runs (70 to 78 atoms): 1,124 to 1,916 s each on 16 vCPUs (AMD EPYC, Intel Xeon).", "a search for a fragment's poses among spectators with the learned potential PET-MAD (78 atoms): 255 s on 16 vCPUs (AMD EPYC).", "rev-vdW-DF2 search for a saddle and its ends in our DFT code, with the learned potential PET-MAD choosing the steps (78 atoms): 996 s on 16 vCPUs (Intel Xeon).", "r²SCAN+rVV10 single point on a slab in our DFT code, with a search for lower electronic states, 2 runs (72 to 78 atoms): 235 to 355 s each on 16 vCPUs (Intel Xeon).", "optB88-vdW single point on a slab in our DFT code, with a search for lower electronic states, 2 runs (72 to 78 atoms): 49 to 73 s each on 16 vCPUs (AMD EPYC, Intel Xeon).", "RPBE single point on a slab in our DFT code, with a search for lower electronic states, 2 runs (72 to 78 atoms): 44 to 69 s each on 16 vCPUs (AMD EPYC, Intel Xeon).", "rev-vdW-DF2 force constants of an adsorbate by finite differences in our DFT code (78 atoms): 433 s on 16 vCPUs (AMD EPYC)."]}